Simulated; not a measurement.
{"formula": "TlPm(SeO3)2", "space_group": "C2/c", "property": "effective masses", "method": {"name": "r²SCAN without spin–orbit coupling or phonons, as the bare bands' conductivity masses, averaged over each edge's carriers at 300 K", "program": "Our DFT code and BoltzTraP2 26.3.1", "known_error": "We have no test with 4f electrons in the core, and in our tests against HSE06 with spin–orbit coupling, r²SCAN's mean masses were 8% off for the electrons of 12 semiconductors and 13% off for the holes of nine, which were mostly too light."}, "notes": ["A carrier's mass is the harmonic mean over directions.", "The distance to the next band is the least at one k-point, among the states within 0.1 eV of the edge.", "Spin–orbit coupling on its heavy atoms can change the masses markedly.", "Real 4f levels, which are left out, can lie within the gap, and then take the place of a band edge.", "Coordinates of k are in the reciprocal axes of the conventional cell.", "The remaining notes are on the crystal's structure and ground state.", "Pm is calculated as trivalent, with its 4f electrons held in the core, so their moment and levels are left out. Its PAW file is pslibrary's, regenerated with an added f projector that was set by agreement with VASP.", "The gap in r²SCAN is usually too narrow, but the 4f levels that are left out, above all Pr's and Tb's, can really lie inside a wide gap, and make the real one narrower still.", "The ground state's values with spin–orbit coupling are our DFT code's without it, plus the changes that VASP finds in r²SCAN, since our DFT code can't add it with our PAW files that hold 4f electrons in the core."], "structure": {"cell": {"a": 8.67, "b": 10.62, "c": 7.747, "beta": 108.55}, "sites": [["Tl", "4e", 0, 0.1593, 0.25], ["Pm", "4e", 0, 0.5532, 0.25], ["Se", "8f", 0.2062, 0.1253, 0.801], ["O", "8f", 0.09, 0.3882, 0.0693], ["O", "8f", 0.1873, 0.2795, 0.746], ["O", "8f", 0.2289, 0.0523, 0.6165]], "relaxed_in": "r²SCAN", "starting_structure": "a calculated one from the Alexandria database"}, "values": {"electron_mass_mₑ": 1.3, "electron_masses_by_direction_mₑ": {"at 6° from the normal to the bc plane": 1.1, "along b": 1.1, "at 6° from c": 2.4}, "electron_density_of_states_mass_mₑ": 2.1, "effective_density_of_conduction_states_at_300_K_per_cm3": 7.5e+19, "conduction_bottom_at": "near k = (0.32, 0, −0.33)", "distance_to_the_next_conduction_band_eV": 0.21, "hole_mass_mₑ": 2.5, "hole_masses_by_direction_mₑ": {"along b": 1.6, "at 5° from a": 2.0, "at 5° from the normal to the ab plane": 14}, "hole_density_of_states_mass_mₑ": 6.2, "effective_density_of_valence_states_at_300_K_per_cm3": 3.9e+20, "valence_top_at": "near k = (0.25, 0, 0.07)", "distance_to_the_next_valence_band_eV": 0.0}, "ground_state": {"method": "r²SCAN", "program": "our DFT code", "energy_above_hull_meV_per_atom": 7, "magnetic_order_without_4f_moments": "none"}, "run_times": {"this_property": ["Our DFT code, r²SCAN single point with band energies, 5 runs (20 atoms, 32 k-points): from 5 s (bands at 52 k-points) to 49 s (bands at 320 k-points) on 16 vCPUs, summing to 2.6 min.", "Our DFT code, r²SCAN single point with band energies (20 atoms, 32 k-points, bands at 2 k-points): 22 s on 4 vCPUs (Intel Xeon).", "BoltzTraP2, band interpolation and Boltzmann transport (20 atoms, 7 bands, 563 irreducible k-points): 6 s on 4 vCPUs (AMD EPYC).", "Together these used 44 vCPU-minutes."]}}